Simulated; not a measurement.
{"formula": "Ba6Sc2W3O18", "space_group": "R-3m", "property": "dielectric response", "method": {"name": "r²SCAN perturbation theory, at 0 K", "program": "dft", "known_error": "In our tests against measurements, in r²SCAN, electronic permittivities under 5, in transition metals' compounds, were typically 10% off (4 crystals), and static ones from 20 to 40 were 16% off (20, mostly measured at room temperature)."}, "notes": ["The indices and the reflectance, at normal incidence, hold well below the gap and above the vibrations, and the polarisability is by Clausius and Mossotti's relation. A single permittivity is a mean over directions, and the single index and the reflectance follow from the mean electronic permittivity. The principal indices are listed lowest first, and the birefringence is their spread.", "Tensors have x along a and y in the plane of a and b, and a Born tensor is that of the atom at its site's listed position, with a row for each direction of the field. An element's sites are numbered in the structure's order.", "The listed frequencies are harmonic, at Γ and transverse, with each degenerate set given once. Stability away from Γ wasn't calculated.", "The values leave out spin–orbit coupling.", "The remaining notes are on the crystal's structure and ground state.", "In a wide-gap oxide of Ti, V, Nb, Ta, Mo or W, the gap in r²SCAN is typically 0 to 15% below the measured edge of absorption, by our tests."], "caution": "Some of these results are doubtful; see the notes after them.", "values": {"static_permittivity": 32.6, "electronic_permittivity": 4.53, "ionic_permittivity": 28.1, "refractive_index": 2.13, "principal_refractive_indices": [2.085, 2.15, 2.15], "birefringence": 0.064, "reflectance_below_the_gap": 0.13, "electronic_polarisability_Å3_per_formula_unit": 52.6, "static_permittivity_tensor": [[36.9, 0, 0], [0, 36.9, 0], [0, 0, 24.0]], "electronic_permittivity_tensor": [[4.62, 0, 0], [0, 4.62, 0], [0, 0, 4.35]], "born_charges_e": [{"site": "Ba1", "mean": 2.73, "tensor": [[2.88, 0, 0], [0, 2.88, 0], [0, 0, 2.43]]}, {"site": "Ba2", "mean": 3.13, "tensor": [[3.0, 0, 0], [0, 3.0, 0], [0, 0, 3.4]]}, {"site": "Ba3", "mean": 2.69, "tensor": [[2.78, 0, 0], [0, 2.78, 0], [0, 0, 2.52]]}, {"site": "Sc", "mean": 4.86, "tensor": [[5.13, 0, 0], [0, 5.13, 0], [0, 0, 4.34]]}, {"site": "W1", "mean": 7.38, "tensor": [[7.6, 0, 0], [0, 7.6, 0], [0, 0, 6.94]]}, {"site": "W2", "mean": 6.71, "tensor": [[6.99, 0, 0], [0, 6.99, 0], [0, 0, 6.16]]}, {"site": "O1", "mean": -2.73, "tensor": [[-3.27, 0.8, 1.18], [0.8, -2.34, -0.68], [1.1, -0.63, -2.58]]}, {"site": "O2", "mean": -2.83, "tensor": [[-3.42, 0.85, 1.16], [0.85, -2.44, -0.67], [0.98, -0.56, -2.63]]}, {"site": "O3", "mean": -2.38, "tensor": [[-2.87, 0.72, 0.72], [0.72, -2.04, -0.42], [0.96, -0.55, -2.23]]}], "infrared_active_frequencies_cm-1": [65, 93, 102, 109, 131, 131, 140, 158, 158, 229, 260, 273, 298, 311, 312, 335, 415, 427, 442, 504, 548, 566, 697, 740, 859], "permittivity_that_each_adds": [3.5, 2.84, 0.18, 0.55, 0.26, 5.79, 0.06, 0.1, 0.1, 10.4, 0.06, 0.53, 1.41, 0.9, 0.01, 0.0, 0.01, 0.0, 0.01, 0.26, 0.34, 0.5, 0.27, 0.0, 0.01], "other_optical_frequencies_cm-1": [62, 90, 104, 104, 105, 116, 117, 131, 131, 135, 143, 172, 184, 237, 245, 246, 267, 284, 296, 298, 405, 426, 430, 435, 459, 505, 566, 687, 721, 818, 858], "highest_polar_longitudinal_frequency_cm-1": 864}, "structure": {"cell": {"a": 5.783, "c": 42.247}, "sites": [["Ba", "6c", 0, 0, 0.0858], ["Ba", "6c", 0, 0, 0.1883], ["Ba", "6c", 0, 0, 0.3627], ["Sc", "6c", 0, 0, 0.2752], ["W", "3a", 0, 0, 0], ["W", "6c", 0, 0, 0.4477], ["O", "18h", 0.1581, 0.8419, 0.9738], ["O", "18h", 0.1593, 0.8407, 0.4169], ["O", "18h", 0.1588, 0.8412, 0.5309]], "relaxed_in": "r²SCAN", "starting_structure": "a guess, made by putting other elements into another crystal's structure, and relaxing or resizing it with learned potentials"}, "ground_state": {"method": "r²SCAN", "program": "dft", "energy_above_hull_meV_per_atom": 0, "magnetic_order": "none"}, "notes_on_the_results": {"notes": ["The k-mesh may be coarse for the vibrations. It wasn't refined further, since a small error in their forces would change the static permittivity by under 4%.", "Of the 28.1 that the ions add to the mean permittivity, 10.4 comes from the vibration at 229 cm⁻¹ (kinetic energy 67% O, 19% W and 14% Sc), 5.79 from that at 131 cm⁻¹ (54% Ba, 25% W and 22% O) and 3.50 from that at 65 cm⁻¹ (73% Ba and 18% W). The polar vibrations' mean frequency, weighted by what each adds and taken over inverse squares, is 124 cm⁻¹.", "The lowest optical vibration's kinetic energy is 51% Ba, 30% W and 13% O, and the highest one's 98% O.", "The structure's symmetry forbids piezoelectricity."]}, "run_times": {"this_property": ["r²SCAN DFPT Γ-point phonons, permittivity and Born charges with their ground state (29 atoms, 32 k-points, further k-points of its own for the field's response): 79 s on 16 vCPUs (AMD EPYC)."]}}